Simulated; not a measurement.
{"formula": "Y2CoGe6", "space_group": "Amm2", "property": "relaxed structure and formation energy", "method": {"name": "r²SCAN", "program": "dft", "known_error": "On alloys and other crystals with few anions or none in our tests, it missed measured formation enthalpies by 0.05 eV per atom and volumes by 1.5% on average. Its competing phases and elements may have used any of our builds. Put on one zero, their energies agreed within 0.13 meV per atom in nine of ten, but about one magnetic run in fifty ended in another state."}, "notes": ["A learned potential took the relaxation's first steps, and DFT finished it. No distortion of lower symmetry was looked for, except any that an order of spins or orbitals brings, so the crystal may be unstable against one.", "The hull is built from a list of measured and predicted phases of these elements, in the same method. Most of those were relaxed by a learned potential and then loosely by DFT, which in a few left the potential's cell as it was.", "In our tests the cohesive energies of 22 transition metals missed by 0.4 eV per atom on average, and a compound carries its elements' errors in proportion.", "The states at the Fermi level are averaged over about 0.1 eV.", "A label such as Y1 counts that element's sites, in the structure's order.", "The formation energy is relative to hcp Y (ferromagnetic in r²SCAN, unlike the real metal; the moments lower that metal by about 40 meV per Y atom), ferromagnetic fcc Co (lower in r²SCAN than its usual form) and diamond Ge.", "Our list of phases has no other structure of this formula, so none was compared.", "The relaxed crystal is itself among the listed phases, one from the Materials Project.", "r²SCAN puts the magnetic metals Cr, Fe and Co too low in energy beside many of their compounds, so one that has been made can seem unstable, most of all where that element is among its competing phases. In our tests, the formation energies of CoSb, Co₂P, Zr₂Co, HfCo₂, FeGe, FeSi and Cr₃Si lay about 0.1 to 0.2 eV per atom above measured ones, but those of Pt's alloys with Cr or Fe (CrPt₃, FePt, FePt₃ and Fe₃Pt) lay about as far below.", "This is the lowest state found from eight collinear starts."], "values": {"formation_energy_eV_per_atom": -0.47, "energy_above_hull_meV_per_atom": 50, "cohesive_energy_eV_per_atom": 4.5, "band_gap_eV": 0.0, "states_at_fermi_level_per_eV_per_atom": 0.43, "unenhanced_sommerfeld_coefficient_mJ_per_K2_per_mol_of_atoms": 1.0, "density_g_per_cm3": 6.48, "volume_Å3_per_atom": 19.14, "magnetic_order": "none", "dimensions_of_bonding": 3, "is_polar": true, "nearest_neighbours_Å": {"Co–Ge": 2.27, "Ge–Ge": 2.48, "Y–Ge": 2.99}, "neighbours": {"Y1": "10 Ge at 3.01 to 3.29 Å and 4 Co at 3.10 Å", "Y2": "10 Ge (4 at 2.99, 4 at 3.03 and 2 at 3.25 Å)", "Co": "5 Ge (1 at 2.27, 2 at 2.30 and 2 at 2.33 Å) and 4 Y at 3.10 Å", "Ge1 and Ge3": "2 Co at 2.30 to 2.33 Å, 5 Ge (1 at 2.48 to 2.50 and 4 at 2.83 Å) and 2 Y at 3.13 to 3.17 Å", "Ge2 and Ge4": "5 Ge (1 at 2.48 to 2.50 and 4 at 2.83 Å) and 2 Y at 3.03 Å", "Ge5": "1 Co at 2.27 Å, 2 Ge at 2.54 Å and 6 Y (4 at 3.01 and 2 at 3.25 Å)", "Ge6": "2 Ge at 2.54 Å (103° apart) and 6 Y (4 at 2.99 and 2 at 3.29 Å)"}, "shortest_distances_of_other_pairs_Å": {"Y–Y": 3.96, "Co–Co": 3.96}, "lowest_mixture_of_other_formulas": [{"formula": "Y3CoGe6", "space_group": "Cmcm", "share_of_atoms": 0.556, "formation_energy_eV_per_atom": -0.683, "structure_is_from": "our own calculations"}, {"formula": "YCoGe3", "space_group": "Cmmm", "share_of_atoms": 0.278, "formation_energy_eV_per_atom": -0.502, "structure_is_by_analogy": true}, {"formula": "Ge", "share_of_atoms": 0.167}], "energy_above_that_mixture_meV_per_atom": 50}, "structure": {"cell": {"a": 4.048, "b": 3.964, "c": 21.471}, "sites": [["Y", "2a", 0, 0, 0], ["Y", "2a", 0, 0, 0.3349], ["Co", "2b", 0.5, 0, 0.559], ["Ge", "2a", 0, 0, 0.6127], ["Ge", "2a", 0, 0, 0.7284], ["Ge", "2b", 0.5, 0, 0.1136], ["Ge", "2b", 0.5, 0, 0.23], ["Ge", "2b", 0.5, 0, 0.4531], ["Ge", "2b", 0.5, 0, 0.8792]], "relaxed_in": "r²SCAN", "before_relaxation": {"source": "a calculated one from the Materials Project", "space_group": "Amm2", "cell": {"a": 4.079, "b": 4.007, "c": 21.503}, "sites": [["Y", "2a", 0, 0, 0], ["Y", "2a", 0, 0, 0.3365], ["Co", "2b", 0.5, 0, 0.5594], ["Ge", "2a", 0, 0, 0.6138], ["Ge", "2a", 0, 0, 0.7304], ["Ge", "2b", 0.5, 0, 0.1148], ["Ge", "2b", 0.5, 0, 0.2324], ["Ge", "2b", 0.5, 0, 0.4528], ["Ge", "2b", 0.5, 0, 0.8777]]}}, "run_times": {"relaxation_and_ground_state": ["r²SCAN single point, 10 runs (9 atoms): from 14 s (200 k-points, light settings) to 37 s (243 k-points, spin-polarised, light settings) on 4 vCPUs (AMD EPYC), summing to 3.8 min.", "r²SCAN single point, 7 runs (18 atoms, spin-polarised): from 27 s (135 k-points, light settings) to 1.8 min (280 k-points) on 16 vCPUs (AMD EPYC), summing to 5.7 min.", "r²SCAN relaxation, 3 runs: from 14 s (9 atoms, 560 k-points, 4 steps) to 65 s (18 atoms, 280 k-points, 5 steps) on 16 vCPUs (AMD EPYC), summing to 94 s.", "r²SCAN single point with band energies (9 atoms, 280 k-points, bands at 239 k-points): 18 s on 16 vCPUs (AMD EPYC).", "Together these used 2.3 vCPU-hours."]}}